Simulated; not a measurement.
{"formula": "Ba3Lu2IrO9", "space_group": "P-3m1", "property": "relaxed structure and formation energy", "method": {"name": "r²SCAN", "program": "dft", "known_error": "On oxides and halides in our tests, it missed measured formation enthalpies by 0.07 eV per atom and volumes by 1% on average. Its competing phases and elements may have used any of our builds. Put on one zero, their energies agreed within 0.13 meV per atom in nine of ten, but about one magnetic run in fifty ended in another state."}, "notes": ["A learned potential took the relaxation's first steps, and DFT finished it. No distortion of lower symmetry was looked for, except any that an order of spins or orbitals brings, so the crystal may be unstable against one.", "The values with spin–orbit coupling rest on a further run, with no atom moved and the spins started along c. All the others leave it out.", "The hull is built from a list of measured and predicted phases of these elements, in the same method. Most of those were relaxed by a learned potential and then loosely by DFT, which in a few left the potential's cell as it was.", "In our tests the cohesive energies of 22 transition metals missed by 0.4 eV per atom on average, and a compound carries its elements' errors in proportion.", "A label such as Ba1 counts that element's sites, in the structure's order.", "The formation energy is relative to bcc Ba, hcp Lu (ferromagnetic in r²SCAN, unlike the real metal; the moments lower that metal by about 25 meV per Lu atom), fcc Ir and O₂ molecules.", "Our list of phases has no other structure of this formula, so none was compared.", "Its gap is called direct or indirect in the zone of the magnetic cell, which is twice as large as the crystal's primitive cell and folds its bands.", "With spin–orbit coupling a gap in r²SCAN is usually too narrow, so it needn't be nearer the real one than the gap without.", "The magnetic orders were compared without spin–orbit coupling, which is strong on Ir, and can change which is lowest.", "r²SCAN can choose the wrong magnetic order, or give one to a crystal that really has none."], "caution": "Some of these results are doubtful; see the notes after them.", "values": {"formation_energy_eV_per_atom": -2.832, "energy_above_hull_meV_per_atom": 0, "cohesive_energy_eV_per_atom": 6.0, "band_gap_eV": 0.8, "gap_is_direct": true, "least_direct_gap_eV": 0.8, "density_g_per_cm3": 8.18, "volume_Å3_per_atom": 14.86, "magnetic_order": "antiferromagnetic", "kind_of_order_is_decided_in_this_method": true, "net_moment_μB_per_formula_unit": 0.0, "formation_energy_with_spin_orbit_eV_per_atom": -2.837, "band_gap_with_spin_orbit_eV": 0.59, "dimensions_of_bonding": 3, "is_polar": false, "nearest_neighbours_Å": {"Ir–O": 1.94, "Lu–O": 2.11, "Ba–O": 2.9}, "neighbours": {"Ba1": "12 O (6 at 2.98 and 6 at 2.99 Å) [BaO₁₂ cuboctahedron]", "Ba2": "12 O (3 at 2.90, 6 at 2.98 and 3 at 3.02 Å) [BaO₁₂ cuboctahedron]", "Lu": "6 O (3 at 2.11 and 3 at 2.26 Å) [LuO₆ octahedron]", "Ir": "6 O at 1.94 Å [IrO₆ octahedron]", "O1": "2 Lu at 2.11 Å (180° apart) and 4 Ba (2 at 2.90 and 2 at 2.98 Å)", "O2": "1 Ir at 1.94 Å, 1 Lu at 2.26 Å and 4 Ba (2 at 2.98, 1 at 2.99 and 1 at 3.02 Å)"}, "shortest_distances_of_other_pairs_Å": {"Ba–Lu": 3.55, "Ba–Ir": 3.63}, "lowest_mixture_of_other_formulas": [{"formula": "Ba2LuIrO6", "space_group": "Fm-3m", "share_of_atoms": 0.667, "formation_energy_eV_per_atom": -2.635, "structure_is_from": "the Materials Project"}, {"formula": "BaLu2O4", "space_group": "Pnma", "share_of_atoms": 0.233, "formation_energy_eV_per_atom": -3.576, "structure_is_from": "the Materials Project"}, {"formula": "BaO2", "space_group": "I4/mmm", "share_of_atoms": 0.1, "formation_energy_eV_per_atom": -2.087, "structure_is_from": "the Materials Project"}], "energy_above_that_mixture_meV_per_atom": -32}, "structure": {"cell": {"a": 5.952, "c": 7.264}, "sites": [["Ba", "1a", 0, 0, 0], ["Ba", "2d", "1/3", "2/3", 0.3217], ["Lu", "2d", "1/3", "2/3", 0.8326], ["Ir", "1b", 0, 0, 0.5], ["O", "3e", 0.5, 0, 0], ["O", "6i", 0.1545, 0.8455, 0.6517]], "relaxed_in": "r²SCAN", "before_relaxation": {"source": "a guess, made by putting other elements into another crystal's structure, and relaxing or resizing it with learned potentials", "space_group": "P-3m1", "cell": {"a": 5.921, "c": 7.247}, "sites": [["Ba", "1a", 0, 0, 0], ["Ba", "2d", "1/3", "2/3", 0.3227], ["Lu", "2d", "1/3", "2/3", 0.8302], ["Ir", "1b", 0, 0, 0.5], ["O", "3e", 0.5, 0, 0], ["O", "6i", 0.1556, 0.8444, 0.6524]]}}, "notes_on_the_results": {"notes": ["Through its 12 O, Ba1 shares faces with 6 Ba, 6 Lu and 2 Ir, and corners with 12 Ba. Through its 12 O, Ba2 shares faces with 6 Ba, 5 Lu and 3 Ir, and corners with 12 Ba. Through its 6 O, Lu shares faces with 8 Ba, and corners with 3 Lu (Lu–O–Lu 180°) and 3 Ir. Through its 6 O, Ir shares faces with 8 Ba, and corners with 6 Lu.", "The relaxed crystal is itself among the listed phases, one built by analogy with a form of Ba₃Lu₂MoO₉.", "Its band edges weren't searched for again with spin–orbit coupling, so its gap with that may be too wide.", "Without a U, the gap in r²SCAN of a compound with moments on an open d shell can be several times too narrow."]}, "run_times": {"relaxation_and_ground_state": ["The learned potential PET-MAD, first guess at the structure, which DFT may not use (15 atoms): 13 s on 4 vCPUs (AMD EPYC).", "r²SCAN single point, 4 runs: from 13 s (15 atoms, 72 k-points, light settings) to 26 s (30 atoms, 36 k-points, spin-polarised, light settings) on 4 vCPUs (Intel Xeon), summing to 82 s.", "r²SCAN single point, 5 runs (spin-polarised): from 10 s to 20 s (both of those: 30 atoms, 36 k-points, light settings) on 16 vCPUs, summing to 68 s.", "r²SCAN relaxation (15 atoms, 100 k-points, spin-polarised, 6 steps): 11 s on 16 vCPUs (AMD EPYC).", "r²SCAN single point with band energies, 3 runs (30 atoms, spin-polarised): from 14 s (32 k-points, bands at 14 k-points) to 2.2 min (90 k-points, bands at 118 k-points) on 16 vCPUs, summing to 3.3 min.", "r²SCAN+SOC single point with band energies (30 atoms, 32 k-points, bands at 14 k-points): 51 s on 16 vCPUs (AMD EPYC).", "Together these used 94 vCPU-minutes."]}}